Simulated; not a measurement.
{"formula": "Zn2MoO4(SeO3)", "space_group": "P2_1", "property": "a U for most anions' p and metals' d shells, and the gap", "method": {"name": "ACBN0, starting from the crystal as relaxed in r²SCAN", "program": "Octopus 16.4; Quantum ESPRESSO 7.5", "run_in": "PBEsol+U by ACBN0", "as_run": ["Octopus calculated a U, less its J, for each shell below, from its own orbitals and occupations by ACBN0, self-consistently in PBEsol, without spin or spin–orbit coupling and with no atom moved."], "by_quantity": ["band gap: PBEsol with ACBN0's U's"], "in_general": "ACBN0 gives most anions' p shells and most metals' filled or filling d shells a U, from their Hartree–Fock energy, self-consistently in PBEsol without spin–orbit coupling. Its orbitals aren't orthogonalised, which can change gaps by 1 eV. A magnet starts from its ground state's order, and its orbitals' states aren't searched. On 67 crystals, four magnetic, our tests missed measured gaps by 0.5 eV on average, and by up to 2.4. Octopus calculates the U's and the bands, and Quantum ESPRESSO checks the gap with the same U's. Our own scripts read the gaps from them."}, "notes": ["Octopus calculated a U, less its J, for each shell below, from its own orbitals and occupations by ACBN0, self-consistently in PBEsol, without spin or spin–orbit coupling and with no atom moved.", "The band edges were sought on the k-mesh, and at the ground state's own edges and nearest valleys."], "values": {"band_gap_by_ACBN0_in_eV": 4.17, "mean_U_of_the_most_electronegative_anion's_p_shell_by_ACBN0_in_eV": 6.1}, "structure": {"cell": {"a": 5.146, "b": 8.321, "c": 7.228, "beta": 98.66}, "sites": [["Zn", "2a", 0.0345, 0, 0.2726], ["Zn", "2a", 0.4394, 0.1767, 0.9853], ["Mo", "2a", 0.4272, 0.665, 0.4836], ["Se", "2a", 0.0391, 0.8783, 0.8854], ["O", "2a", 0.1664, 0.3426, 0.9512], ["O", "2a", 0.2043, 0.6993, 0.8799], ["O", "2a", 0.2206, 0.514, 0.5517], ["O", "2a", 0.2522, 0.846, 0.4498], ["O", "2a", 0.2594, 0.9773, 0.0489], ["O", "2a", 0.2946, 0.1869, 0.338], ["O", "2a", 0.478, 0.109, 0.7327]], "relaxed_in": "r²SCAN", "starting_structure": "a measured one from the Crystallography Open Database"}, "notes_on_the_results": {"notes": ["Hubbard U: Mo 4d 0.41, Zn1 3d 11.82, Zn2 3d 9.98, O1 2p 5.50, O2 2p 5.43, O3 2p 6.53, O4 2p 6.58, O5 2p 5.36, O6 2p 6.59, O7 2p 6.35 and Se 4p 0.19 eV. No other shell gets one. A state counts towards a U by its share on that shell, so the U is smaller, often by half, where the shell's band mixes with another.", "Band gap: those U's give 4.17 eV (Quantum ESPRESSO, which checks it, gives 4.14 eV). It is direct. In plain PBEsol, on the same structure, the gap is 3.77 eV."]}, "run_times": {"this_calculation": ["Octopus, PBEsol ACBN0 self-consistent DFT+U ground state with a second run without U (22 atoms, 16 k-points, 30×44×50 real-space grid): 85 min on 16 vCPUs (AMD EPYC)."]}}